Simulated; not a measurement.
{"formula": "RbGa3(SeO3)2F6", "space_group": "P6_3mc", "property": "electric field gradients and quadrupole couplings", "method": {"name": "r²SCAN", "program": "dft", "known_error": "In our tests on 74 crystals, 83 quadrupole couplings of various elements lay typically 10% from the measured ones, and within 25% four times in five, though small ones can be far off."}, "notes": ["The gradients are for atoms at rest. Vzz is the tensor's principal value of largest size. A coupling is the size of eQVzz/h, for the isotope's tabulated quadrupole moment Q (Stone, IAEA, INDC(NDS)-0833, 2021). A site's number counts its element's sites in the structure's order.", "The remaining notes are on the crystal's structure and ground state.", "The gap in r²SCAN is typically 20 to 30% too narrow, by our tests."], "values": {"sites": {"Rb": {"Vzz_1e21_V_per_m2": 0.6, "asymmetry": 0.0, "isotope": "87Rb", "quadrupole_coupling_size_MHz": 1.94, "highest_NQR_line_MHz": 0.969}, "Ga": {"Vzz_1e21_V_per_m2": -7.68, "asymmetry": 0.03, "Vzz_axis": "towards a neighbouring O", "isotope": "69Ga", "quadrupole_coupling_size_MHz": 31.7, "highest_NQR_line_MHz": 15.9}, "Se1": {"Vzz_1e21_V_per_m2": -40.5, "asymmetry": 0.0}, "Se2": {"Vzz_1e21_V_per_m2": -39.7, "asymmetry": 0.0}, "O1": {"Vzz_1e21_V_per_m2": 14.6, "asymmetry": 0.4, "isotope": "17O", "quadrupole_coupling_size_MHz": 9.02, "highest_NQR_line_MHz": 2.63}, "O2": {"Vzz_1e21_V_per_m2": 14.5, "asymmetry": 0.26, "isotope": "17O", "quadrupole_coupling_size_MHz": 8.95, "highest_NQR_line_MHz": 2.65}, "F1": {"Vzz_1e21_V_per_m2": 11.5, "asymmetry": 0.46}, "F2": {"Vzz_1e21_V_per_m2": 11.8, "asymmetry": 0.25}}}, "structure": {"cell": {"a": 7.181, "c": 11.737}, "sites": [["Rb", "2b", "1/3", "2/3", 0.0051], ["Ga", "6c", 0.1662, 0.8338, 0.305], ["Se", "2a", 0, 0, 0.0891], ["Se", "2b", "1/3", "2/3", 0.5224], ["O", "6c", 0.1244, 0.8756, 0.1507], ["O", "6c", 0.2092, 0.7908, 0.4615], ["F", "6c", 0.1283, 0.8717, 0.8457], ["F", "6c", 0.46, 0.54, 0.2679]], "relaxed_in": "r²SCAN", "starting_structure": "a measured one from the Crystallography Open Database"}, "ground_state": {"method": "r²SCAN", "program": "dft", "energy_above_hull_meV_per_atom": 0, "magnetic_order": "none"}, "notes_on_the_results": {"notes": ["Among the atoms of Ga, Vzz lies along 6 different directions.", "By Löwdin's projections, Ga's p orbital along the axis of Vzz holds 0.45 electrons, and the two across it 0.36 each on average. These counts move charge from anions to cations, so they compare only between sites with like neighbours, and to about 0.03 electron. In our tests an imbalance of under 0.2 electron followed the gradient poorly."]}, "run_times": {"this_property": ["r²SCAN single point with electric field gradients (36 atoms, 108 k-points): 13 s on 16 vCPUs (AMD EPYC).", "r²SCAN single point (36 atoms, 108 k-points): 33 s on 16 vCPUs (AMD EPYC).", "Together these used 12 vCPU-minutes."]}}